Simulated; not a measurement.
{"formula": "Be2Ge2AsP3", "space_group": "C2", "property": "point defect", "of": {"defect": "interstitial H"}, "method": {"name": "HSE06 supercell at one k-point, with the atoms held where r²SCAN left them after a search in PBEsol, and corrected for its size", "program": "VASP 6.6.1, with our DFT code for the band gap and the permittivities, and pydefect 0.10.1 for the correction", "known_error": "Hydrogen's levels were 0.09 eV from measured ones on average in eight semiconductors."}, "notes": ["Charges from +1 to −1 were calculated, in a supercell of 48 atoms whose images lie 9.8 Å apart. There, at one mean-value k-point, away from Γ, VASP relaxed 13 defect structures with PBEsol, and then, with r²SCAN, the best at each charge that the defect held. A relaxation stops, often at its first step in the second functional, once it is predicted to gain under 4 meV more in the first or 8 meV in the second, and that gain is counted. One that runs out of steps may have up to 50 meV left. The size correction (after Kumagai and Oba) uses a static permittivity of 11.0 to 11.3 by axis.", "Only its likeliest places were calculated, so a lower one may have been missed. Only the nearest neighbours are listed, so longer bonds may be left out."], "structure": {"cell": {"a": 11.739, "b": 5.235, "c": 5.241, "beta": 116.47}, "sites": [["Be", "4c", 0.1283, 0, 0.87], ["Ge", "4c", 0.1265, 0.513, 0.3815], ["As", "2a", 0, 0.2265, 0], ["P", "2b", 0, 0.7838, 0.5], ["P", "4c", 0.2499, 0.2571, 0.7739]], "relaxed_in": "r²SCAN", "starting_structure": "a calculated one from the Open Quantum Materials Database"}, "values": {"host_band_gap_eV": 1.48, "stable_charges": [1, -1], "transition_levels": [{"charges": "+1/-1", "above_valence_band_eV": 1.14, "below_conduction_band_eV": 0.34}]}, "ground_state": {"method": "r²SCAN", "program": "our DFT code", "energy_above_hull_meV_per_atom": 4, "magnetic_order": "none"}, "notes_on_the_results": {"notes": ["VASP then ran HSE06 on three of the defect's structures and on the perfect cell, with the atoms held. Those are the states that were stable in r²SCAN or might become so, and the hybrid hasn't tested any other charge. The valence-band top is the perfect cell's highest level, moved by r²SCAN's step from its k-point to the true top, and the gap of 1.5 eV is HSE06's by our DFT code.", "As the Fermi level rises through the gap, the defect's charge goes from +1 to −1. (+1/−1) lies 1.14 eV above the valence-band top and 0.34 eV below the conduction-band bottom. It takes more than one electron at once (negative U), and there the charge 0 lies 0.30 eV higher by a hydrogen-like estimate.", "Counting from the valence-band top, the study from r²SCAN's energies, in the same gap, has (+1/−1) at 1.11 eV.", "At a charge of +1, it has 1 P at 1.42 Å and 1 Be at 1.65 Å. At a charge of −1, it has 1 Ge at 1.63 Å.", "The remaining notes are on the crystal's structure and ground state.", "At its size, the gap in r²SCAN is typically 20 to 40% too narrow, by our tests, and can be under half the real one."]}, "run_times": {"this_property": ["Our DFT code, r²SCAN single point, 2 runs (8 atoms): 6 s (72 k-points) and 11 s (245 k-points) on 4 vCPUs (AMD EPYC).", "Our DFT code, HSE06 single point with band energies (8 atoms, 5×5×5 k-mesh, bands at 3 k-points): 60 s on 16 vCPUs (AMD EPYC).", "Our DFT code, r²SCAN single point with band energies (8 atoms, 128 k-points, bands at 4 k-points): 6 s on 4 vCPUs (AMD EPYC 9R45).", "Our DFT code, r²SCAN DFPT Γ-point phonons, permittivity and Born charges with their ground state (8 atoms, 147 k-points, 9×9×9 k-mesh for the density and further k-points of its own for the field's response): 51 s on 16 vCPUs (AMD EPYC).", "pydefect, finite-size charge corrections, 15 runs: 2 to 5 s each on 4 vCPUs, summing to 40 s.", "Its runs, timed or not, include those on the perfect crystal, and the semilocal search for the defect's structures."]}}